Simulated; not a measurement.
{"formula": "Cs2PtTeO6", "space_group": "P-3m1", "property": "band gap", "method": {"name": "HSE06, without phonons or spin–orbit coupling, but for the values that name the coupling", "program": "dft", "known_error": "We have no test on such crystals, and in our tests on nine compounds of Pd, Pt or Ir without moments, none an oxide, fluoride or chloride, HSE06 missed the measured gap by 0.3 eV on average, either way."}, "notes": ["If this gap lies between the filled and the empty d levels of Pt, excitations within that shell can absorb light far below it.", "HSE06's band edges were sought on its k-mesh, at points where the ground state's bands lie at or near their edges, and where its own levels pointed to a narrower gap. So a place that symmetry doesn't fix is usually taken from those bands, and is only rough.", "The change that spin–orbit coupling makes to the gap is from HSE06 made self-consistent with it.", "Coordinates of k are in the reciprocal axes of the conventional cell."], "structure": {"cell": {"a": 6.434, "c": 5.432}, "sites": [["Cs", "2d", "1/3", "2/3", 0.1992], ["Pt", "1a", 0, 0, 0], ["Te", "1b", 0, 0, 0.5], ["O", "6i", 0.1315, 0.8685, 0.7385]], "relaxed_in": "r²SCAN", "starting_structure": "a guess, made by putting other elements into another crystal's structure, and relaxing or resizing it with learned potentials"}, "values": {"band_gap_eV": 4.58, "gap_type": "indirect", "valence_top_at": "Γ", "conduction_bottom_at": "L", "least_direct_gap_eV": 4.8, "least_direct_gap_at": "near k = (0, 0.45, 0.29)", "band_gap_with_spin_orbit_eV": 4.4, "least_direct_gap_with_spin_orbit_eV": 4.6}, "ground_state": {"method": "r²SCAN", "program": "dft", "energy_above_hull_meV_per_atom": 0, "band_gap_eV": 3.2, "band_gap_with_spin_orbit_eV": 3.02, "magnetic_order": "none"}, "run_times": {"this_property": ["HSE06 single point with band energies, 2 runs (10 atoms): 10 s (3×3×3 k-mesh, bands at 2 k-points) and 15 s (36 k-points, bands at 3 k-points) on 16 vCPUs (AMD EPYC).", "HSE06+SOC single point with band energies (10 atoms, 3×3×3 k-mesh, bands at 2 k-points): 61 s on 16 vCPUs (AMD EPYC).", "Together these used 23 vCPU-minutes."]}}